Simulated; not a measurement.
{"formula": "NaNO2", "space_group": "Imm2", "property": "relaxed structure and ground state", "method": {"name": "r²SCAN+D4", "program": "dft", "in_general": "The crystal is relaxed with density functional theory in a plane-wave PAW code, using r²SCAN+D4, with spin. That is r²SCAN, a meta-GGA functional, with the D4 correction for dispersion forces. DFT starts from a learned potential's guess (PET-MAD or PET-OMat) where that lies near the starting structure, and from the starting structure too where the guess goes far. A few collinear magnetic orders are tried wherever a moment survives, and the relaxation keeps the starting symmetry unless such an order lowers it. All this is at 0 K, for perfectly ordered crystals, without zero-point energy, spin–orbit coupling or a Hubbard U. D4 adds an attraction between pairs of atoms, whose strength goes by their elements, their numbers of neighbours and their estimated charges, and a term for triples. For many elements the pairs' strength can change abruptly with the number of neighbours, which put steps of up to 40 meV per atom in the energies of their measured crystals as we scaled the cells. Such steps turned up with Be, Na, Mg, K, Ca, Cr, Mn, Fe, Co, Ni, Rb, Sr, Tc, Ru, Pd, In, Sn, Cs, Ba, Eu, Re, Os, Tl and Pb, though seldom with some of them. Smaller ones, of up to about 7 meV per atom, also turned up with some of the other elements, most often Mo and W."}, "notes": ["The dispersion term of r²SCAN+D4 can change abruptly with an atom's number of neighbours. As we scaled measured crystals' cells, this put steps of up to 18 meV per atom in the energies of some with Na. We didn't check this crystal or its elements' references for such a step. One could make its cell and energy wrong."], "structure": {"cell": {"a": 3.463, "b": 5.378, "c": 5.491}, "sites": [["Na", "2a", 0, 0, 0], ["N", "2a", 0, 0, 0.4638], ["O", "4d", 0, 0.1963, 0.588]], "relaxed_in": "r²SCAN+D4", "starting_structure": "a measured one from the Crystallography Open Database", "before_relaxation": {"space_group": "Imm2", "cell": {"a": 3.502, "b": 5.379, "c": 5.521}, "sites": [["Na", "2a", 0, 0, 0], ["N", "2a", 0, 0, 0.4656], ["O", "4d", 0, 0.1965, 0.5883]]}}, "values": {"volume_Å3_per_atom": 12.78, "density_g_per_cm3": 2.24, "formation_energy_eV_per_atom": -0.963, "band_gap_eV": 2.85, "least_direct_gap_eV": 3.02, "magnetic_order": "none"}, "measured": ["Measured at 30 K: a = 3.502 Å, b = 5.379 Å and c = 5.521 Å (Gohda et al., Acta Crystallographica B, 2000; COD 2101996). The relaxed volume is 1.7% smaller. In the measured cell, the relaxed fractional coordinates put every atom within 0.01 Å of its measured place."], "notes_on_the_results": {"notes": ["Relaxed NaNO₂: space group Imm2, 4 atoms in the primitive cell, 12.78 Å³ per atom, 2.24 g/cm³", "Neighbours: Na has 6 O (4 at 2.43 and 2 at 2.50 Å) and 1 N at 2.55 Å [1 more N at 2.94 Å]. N has 2 O at 1.26 Å (114° apart) and 1 Na at 2.55 Å. O has 1 N at 1.26 Å and 3 Na (2 at 2.43 and 1 at 2.50 Å). The shortest Na–Na distance is 3.46 Å.", "Formation energy: −0.963 eV per atom, from bcc Na (space group Im-3m), N₂ molecules and O₂ molecules.", "Magnetism: no moments survive from a start with parallel spins.", "Band gap (r²SCAN+D4): 2.85 eV, indirect, from the zone-boundary point k = (0.5, 0.5, 0.5) to a point near k = (0.44, 0, 0). The least direct gap is 3.02 eV, at a point near k = (0.47, 0, 0.03). Here k is in the reciprocal axes of the conventional cell."]}, "run_times": {"this_calculation": ["The learned potential PET-MAD, first guess at the structure, which DFT may not use (4 atoms): 13 s on 4 vCPUs (Intel Xeon).", "r²SCAN+D4 single point, 2 runs (4 atoms): 4 s (768 k-points) and 6 s (180 k-points, spin-polarised) on 4 vCPUs (AMD EPYC).", "r²SCAN+D4 relaxation (4 atoms, 180 k-points, 5 steps): 7 s on 4 vCPUs (AMD EPYC).", "r²SCAN+D4 single point with band energies, 3 runs (4 atoms, 180 k-points): from 2 s (bands at 22 k-points) to 5 s (bands at 196 k-points) on 4 vCPUs (AMD EPYC), summing to 9 s.", "Together these used 2.6 vCPU-minutes."]}}